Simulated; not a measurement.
{"formula": "Rh2CuIn", "space_group": "P4/mmm", "property": "relaxed structure and formation energy", "method": {"name": "r²SCAN", "program": "dft", "known_error": "On alloys and other crystals with few anions or none in our tests, it missed measured formation enthalpies by 0.05 eV per atom and volumes by 1.5% on average. Its competing phases and elements may have used any of our builds. Put on one zero, their energies agreed within 0.13 meV per atom in nine of ten, but about one magnetic run in fifty ended in another state."}, "notes": ["A learned potential took the relaxation's first steps, and DFT finished it. No distortion of lower symmetry was looked for, except any that an order of spins or orbitals brings, so the crystal may be unstable against one.", "The hull is built from a list of measured and predicted phases of these elements, in the same method. Most of those were relaxed by a learned potential and then loosely by DFT, which in a few left the potential's cell as it was.", "In our tests the cohesive energies of 22 transition metals missed by 0.4 eV per atom on average, and a compound carries its elements' errors in proportion.", "The states at the Fermi level are averaged over about 0.1 eV.", "The formation energy is relative to fcc Rh, fcc Cu and tetragonal In."], "structure": {"cell": {"a": 3.12, "c": 5.99}, "sites": [["Rh", "2g", 0, 0, 0.2296], ["Cu", "1c", 0.5, 0.5, 0], ["In", "1d", 0.5, 0.5, 0.5]], "relaxed_in": "r²SCAN", "before_relaxation": {"source": "a calculated one from the Alexandria database", "space_group": "P4/mmm", "cell": {"a": 3.153, "c": 6.089}, "sites": [["Rh", "2g", 0, 0, 0.2297], ["Cu", "1c", 0.5, 0.5, 0], ["In", "1d", 0.5, 0.5, 0.5]]}}, "values": {"formation_energy_eV_per_atom": -0.194, "energy_above_hull_meV_per_atom": 75, "cohesive_energy_eV_per_atom": 4.49, "band_gap_eV": 0.0, "states_at_fermi_level_per_eV_per_atom": 0.8, "unenhanced_sommerfeld_coefficient_mJ_per_K2_per_mol_of_atoms": 1.9, "density_g_per_cm3": 10.94, "volume_Å3_per_atom": 14.57, "magnetic_order": "none", "dimensions_of_bonding": 3, "is_polar": false, "nearest_neighbours_Å": {"Rh–Cu": 2.6, "Rh–In": 2.74}, "neighbours": {"Rh": "4 Cu at 2.60 Å, 4 In at 2.74 Å and 5 Rh (1 at 2.75 and 4 at 3.12 Å)", "Cu": "8 Rh at 2.60 Å and 2 In at 2.99 Å", "In": "8 Rh at 2.74 Å, 2 Cu at 2.99 Å and 4 In at 3.12 Å"}, "shortest_distances_of_other_pairs_Å": {"Cu–Cu": 3.12}, "lowest_mixture_of_other_formulas": [{"formula": "Rh6CuIn5", "space_group": "Cmmm", "share_of_atoms": 0.6, "formation_energy_eV_per_atom": -0.448, "structure_is_from": "Alexandria"}, {"formula": "Cu", "share_of_atoms": 0.2}, {"formula": "Rh", "share_of_atoms": 0.2}], "energy_above_that_mixture_meV_per_atom": 75}, "notes_on_the_results": {"notes": ["Another structure of this formula, one built by analogy with a form of Rh₂CuGa, in space group Fm-3m, lies 21 meV per atom below the crystal. That structure has a formation energy of −0.215 eV per atom and 14.6 Å³ per atom, and is listed with 4 atoms in its primitive cell. On its own mesh of k-points, that structure's gap is zero in r²SCAN.", "No lower state came from starting with parallel or opposed spins."]}, "run_times": {"relaxation_and_ground_state": ["The learned potential PET-MAD, first guess at the structure, which DFT may not use (4 atoms): 11 s on 4 vCPUs (Intel Xeon).", "r²SCAN single point, 10 runs: from 7 s (4 atoms, 150 k-points, spin-polarised) to 21 s (8 atoms, 256 k-points, spin-polarised, light settings) on 4 vCPUs (Intel Xeon), summing to 2.2 min.", "r²SCAN relaxation (4 atoms, 600 k-points, 5 steps): 15 s on 4 vCPUs (Intel Xeon).", "r²SCAN relaxation (4 atoms, 3,584 k-points, 6 steps): 15 s on 16 vCPUs (Intel Xeon).", "r²SCAN single point with band energies (4 atoms, 810 k-points, bands at 325 k-points): 12 s on 4 vCPUs (Intel Xeon).", "Together these used 15 vCPU-minutes."]}}